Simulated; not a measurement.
{"material": "amorphous Ge₂₆Se₆₁S₁₃", "nominal_atomic_percent": {"Ge": 26.0, "S": 13.0, "Se": 61.0}, "how_its_cells_were_made": "A learned potential (a NEP) cooled 6 melts of about 100 atoms (starting temperature 1200 K) at 0.7 K/ps, under 0.3 GPa, and another, PET-MAD, annealed them. VASP, in r²SCAN+rVV10 without spin, then relaxed each glass's atoms and volume at 0 K. The melts were cooled under a load, which was chosen to bring six trial glasses near their measured densities. So fast a quench leaves more disorder than a real glass has, and the composition may really crystallise or unmix.", "cell": "Number 1 of 6. One cell's values scatter about the glass's.", "atoms_in_the_cell": {"Ge": 26, "S": 13, "Se": 61}, "structure": {"method": "A learned potential's quench, last relaxed in r²SCAN+rVV10 by our DFT code.", "cubic_cell_side_angstrom": 14.456, "positions_angstrom": {"Ge": [[2.54, 10.32, 4.25], [0.46, 5.72, 3.93], [1.75, 9.28, 11.17], [9.73, 13.79, 13.24], [14.35, 11.68, 6.29], [6.4, 0.97, 3.38], [9.24, 3.34, 3.51], [9.15, 6.36, 1.74], [11.54, 11.05, 8.2], [13.59, 6.4, 8.78], [6.06, 6.9, 0.49], [0.17, 10.47, 14.1], [10.84, 5.03, 10.53], [8.42, 10.24, 6.96], [13.14, 14.22, 9.4], [2.93, 6.87, 5.36], [11.24, 11.5, 0.86], [2.54, 6.51, 9.96], [11.0, 2.05, 11.05], [2.74, 11.65, 0.8], [8.48, 9.32, 14.22], [9.99, 0.07, 2.48], [5.7, 0.99, 7.82], [6.67, 12.57, 7.47], [5.51, 3.8, 13.74], [10.11, 7.73, 8.43]], "S": [[8.42, 8.03, 6.99], [10.76, 9.49, 9.62], [11.54, 12.47, 13.33], [0.6, 10.16, 3.14], [0.71, 12.53, 0.33], [4.0, 8.61, 4.41], [10.68, 1.66, 3.89], [13.71, 10.61, 8.16], [14.26, 10.13, 11.92], [6.92, 5.5, 13.41], [3.26, 10.4, 10.25], [6.71, 11.05, 5.78], [7.15, 6.93, 2.46]], "Se": [[7.9, 13.59, 3.11], [13.03, 13.65, 5.94], [10.5, 3.84, 12.54], [0.21, 2.2, 4.4], [4.22, 5.76, 7.03], [4.3, 2.1, 6.21], [5.14, 1.1, 1.33], [0.65, 7.47, 5.56], [4.35, 12.59, 13.8], [3.84, 6.32, 0.9], [9.0, 6.41, 10.04], [12.71, 5.09, 1.1], [0.95, 8.03, 8.93], [2.17, 9.37, 0.33], [14.14, 1.28, 2.29], [12.82, 6.25, 10.97], [6.53, 1.64, 13.97], [10.7, 6.72, 3.51], [13.12, 1.08, 11.41], [6.12, 9.1, 14.14], [1.51, 3.72, 0.09], [14.28, 6.66, 1.8], [2.98, 12.77, 11.94], [9.81, 7.34, 14.13], [0.8, 13.1, 9.38], [2.02, 0.56, 12.15], [8.82, 10.54, 12.21], [6.72, 2.18, 9.61], [4.43, 0.33, 4.66], [10.06, 1.08, 0.34], [10.95, 3.24, 8.98], [7.71, 0.15, 6.87], [11.91, 6.84, 7.16], [4.02, 3.72, 11.84], [10.48, 11.06, 6.09], [1.67, 4.29, 9.82], [11.1, 12.99, 9.45], [7.75, 12.43, 13.07], [12.68, 9.64, 0.75], [11.69, 12.89, 2.74], [9.24, 4.03, 1.27], [2.24, 11.41, 6.34], [13.33, 4.09, 4.65], [1.63, 1.52, 1.1], [2.47, 7.26, 12.2], [0.3, 4.5, 7.93], [3.83, 11.83, 2.9], [4.68, 13.36, 8.42], [2.67, 4.87, 4.08], [9.63, 5.21, 4.94], [7.07, 3.0, 4.37], [5.6, 4.16, 10.14], [4.54, 7.21, 8.84], [9.18, 10.61, 1.64], [7.91, 11.28, 9.02], [1.98, 0.68, 9.81], [13.37, 1.04, 7.37], [13.4, 10.28, 4.59], [4.44, 4.06, 1.39], [13.83, 3.93, 13.74], [9.21, 0.52, 11.26]]}}, "density": {"method": "The volume that VASP's r²SCAN+rVV10 gave after the learned potential's quench.", "known_error": "It was about 4% under the measured density in 32 chalcogenide glasses and films.", "g_per_cm3": 3.92}, "thermal_conductivity": {"method": "Calculated by the harmonic theory of Allen and Feldman, in r²SCAN+rVV10 without spin, by our plane-wave PAW DFT code. That relaxed the cell's atoms again at its volume, to 0.003 eV/Å, and found its force constants by perturbation theory, at 300 eV and Γ. They were interpolated to 4×4×4 wavevectors, with the long-ranged forces of the Born charges. A mode's diffusivity sums its couplings to the others by the heat flux, and we gave that sum's delta function a Gaussian's standard deviation of 0.43 meV, which is four spacings of the lower half of the modes. The modes have Bose–Einstein statistics, and the structure is frozen at every temperature. Anharmonicity, the long free paths of sound waves, any electrons' heat and a film's interfaces are left out.", "known_error": "It usually reads low, and it failed its check on changes. For about 35 chalcogenide glasses and films at room temperature, it gave a median of about 0.75 of the measured value, and 0.6 to 1.15 for eight in ten. Most bulk selenides read about 0.7, as did Ge₂Sb₂Te₅, the best-measured film, while one laboratory's films and two Te-rich glasses mostly read high. It followed the changes among bulk Ge–Ga–Se glasses, but among like tellurides it did worse than assuming none. Other temperatures are unchecked, and many such glasses soften or crystallise below 600 K.", "at_300_k_w_per_m_k": 0.129, "along_x_y_and_z_at_300_k_w_per_m_k": [0.0971, 0.165, 0.126], "by_temperature_w_per_m_k": {"100 K": 0.115, "150 K": 0.123, "200 K": 0.126, "250 K": 0.128, "300 K": 0.129, "400 K": 0.131, "500 K": 0.131, "600 K": 0.131}}, "dielectric_response": {"method": "Perturbation theory in r²SCAN+rVV10 by our DFT code, on one shifted k-point, with the ions' part from the harmonic modes at Γ. One soft mode can dominate that part in a cell.", "known_error": "These weren't checked against measurements, and defect levels in a quenched cell's gap can inflate them. In 99 chalcogenide cells the electronic constant was a median 6% above that of a method in VASP, and the static one 9%.", "electronic_dielectric_constant": 5.91, "static_dielectric_constant": 7.84, "mean_born_charges_e": {"Ge": 2.4, "S": -1.43, "Se": -0.72}}, "run_times": ["r²SCAN+rVV10 relaxation, perturbation theory with a field and Allen–Feldman sums in our DFT code (100 atoms): 1,042 s on 16 vCPUs (AMD EPYC)."]}